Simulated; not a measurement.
{"formula": "CsPuTaO6", "space_group": "Imma", "property": "effective masses", "method": {"name": "r²SCAN without spin–orbit coupling or phonons, as the bare bands' conductivity masses, averaged over each edge's carriers at 300 K", "program": "The DFT code and BoltzTraP2 26.3.1"}, "notes": ["A carrier's mass is the harmonic mean over directions.", "The distance to the next band is the least at one k-point, among the states within 0.1 eV of the edge.", "The moments are held in their order, which a real crystal may have lost at 300 K. Another order, even of nearly the same energy, can halve or double a heavy mass.", "Values are capped at 50 mₑ. A heavier mass is only rough, and the interpolation's noise can make it far too light.", "In reality an actinide's 5f bands are much changed by spin–orbit coupling and by correlation, which are left out, so the figures for any edge that is made of them are only a rough guide.", "The remaining notes are on the crystal's structure and ground state.", "A partly filled 5f shell has several states in r²SCAN, and a calculation can end in one that is up to 0.1 eV per atom above the lowest, with another gap and another ranking of the magnetic orders.", "r²SCAN puts the filled 5f levels of plutonium too high and the empty ones too low, so the real gap may be much wider than r²SCAN's, as it was by 1.5 to 2 eV in our tests of three dioxides.", "The ground state's band edges weren't searched for again with spin–orbit coupling, so its gap with that may be too wide. The ground state's two gaps alone don't show whether spin–orbit coupling has inverted the bands.", "With spin–orbit coupling a gap in r²SCAN is usually too narrow, unless the bands are inverted, so it needn't be nearer the real one than the gap without.", "r²SCAN can choose the wrong magnetic order, or give one to a crystal that really has none."], "caution": "Some of these results are doubtful; see the notes after them.", "values": {"electron_mass_mₑ": 3.6, "electron_masses_by_direction_mₑ": {"along c": 2.1, "along a": 3.7, "along b": 11}, "electron_density_of_states_mass_mₑ": 3.4, "effective_density_of_conduction_states_at_300_K_per_cm3": 1.6e+20, "distance_to_the_next_conduction_band_of_its_spin_eV": 0.07, "hole_mass_mₑ": 7.7, "hole_masses_by_direction_mₑ": {"along b": 3.0, "along c": 27, "along a": "over 50"}, "hole_density_of_states_mass_mₑ": 8.6, "effective_density_of_valence_states_at_300_K_per_cm3": 6.3e+20, "distance_to_the_next_valence_band_of_its_spin_eV": 0.0}, "structure": {"cell": {"a": 7.414, "b": 7.753, "c": 10.722}, "sites": [["Cs", "4e", 0, 0.25, 0.6186], ["Pu", "4a", 0, 0, 0], ["Ta", "4c", 0.25, 0.25, 0.25], ["O", "4e", 0, 0.25, 0.3071], ["O", "4e", 0, 0.25, 0.9262], ["O", "16j", 0.1932, 0.066, 0.1263]], "relaxed_in": "r²SCAN", "starting_structure": "a calculated one from the Alexandria database"}, "ground_state": {"method": "r²SCAN", "program": "dft", "energy_above_hull_meV_per_atom": 57, "magnetic_order": "antiferromagnetic"}, "notes_on_the_results": {"notes": ["Spin–orbit coupling, which is left out, takes much of r²SCAN's gap, so the real masses may be far from these, and even several times lighter.", "Holes: 2.99 mₑ along b, 26.7 along c and 50 along a, with a harmonic mean of 7.66. Their density-of-states mass, with all bands and valleys, is 8.59 mₑ. At the edge's own wavevector, the next band of its spin lies 0.06 eV lower. Among the states within 0.1 eV of the edge, that vertical distance falls to zero.", "The gap of these bands, 0.75 eV, is well under HSE06's, 2.45, so their edges may be other states than the real ones, or have other shapes.", "The magnetic cell is twice as large as the crystal's primitive cell. That folds the bands, so the next band can be the same one, brought from another wavevector.", "The remaining notes are on the crystal's structure and ground state.", "The ground state's moments on plutonium are the spins alone, without the orbital moments that spin–orbit coupling brings. The real moments on plutonium, and their order, may be quite different, or they may vanish.", "Against the structure on which the magnetic orders were first compared, the lowest one's relaxation shifts atoms by up to 0.04 Å."], "on_the_method": {"known_error": "We have no test on magnets or on bands as narrow as its electrons' and holes', whose masses depend strongly on the functional, and whose real carriers often hop as small polarons."}}, "run_times": {"this_property": ["r²SCAN single point with band energies, 5 runs (36 atoms, 64 k-points, spin-polarised): from 2.4 min (bands at 26 k-points) to 8.1 min (bands at 320 k-points) on 16 vCPUs (Intel Xeon), summing to 26 min.", "BoltzTraP2, band interpolation and Boltzmann transport (36 atoms, 16 bands, 225 irreducible k-points): 4 s on 4 vCPUs (AMD EPYC).", "Together these used 7.0 vCPU-hours."]}}